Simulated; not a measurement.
{"formula": "C14H9LaN2O10", "space_group": "P-1", "property": "effective masses", "method": {"name": "r²SCAN+rVV10 without spin–orbit coupling or phonons, as the bare bands' conductivity masses, averaged over each edge's carriers at 300 K", "program": "The DFT code and BoltzTraP2 26.3.1"}, "notes": ["A carrier's mass is the harmonic mean over directions.", "The distance to the next band is the least at one k-point, among the states within 0.1 eV of the edge.", "A density-of-states mass gives the effective density of states at 300 K, and can lie under the conductivity mass where a band isn't parabolic.", "Values are capped at 50 mₑ. A heavier mass is only rough, and the interpolation's noise can make it far too light.", "Coordinates of k are in the reciprocal axes of the conventional cell.", "The remaining notes are on the crystal's structure and ground state.", "The gap in r²SCAN+rVV10 is typically 20 to 30% too narrow, by our tests."], "caution": "Some of these results are doubtful; see the notes after them.", "values": {"electron_mass_mₑ": 6.5, "electron_masses_by_direction_mₑ": {"at 8° from a": 3.0, "at 19° from [1−1−1]": 12, "at 11° from [01−1]": 24}, "electron_mass_within_layers_mₑ": 8.8, "electron_density_of_states_mass_mₑ": 5.9, "effective_density_of_conduction_states_at_300_K_per_cm3": 3.6e+20, "conduction_bottom_at": "zone-boundary point k = (0, 0.5, 0)", "distance_to_the_next_conduction_band_eV": 0.15, "hole_mass_mₑ": 9.1, "hole_masses_by_direction_mₑ": {"at 18° from [101]": 5.5, "at 7° from [10−1]": 7.2, "normal to the ac plane": "over 50"}, "hole_mass_within_layers_mₑ": 12, "hole_density_of_states_mass_mₑ": 6.4, "effective_density_of_valence_states_at_300_K_per_cm3": 4.1e+20, "valence_top_at": "zone-boundary point k = (0.5, 0.5, 0.5)", "distance_to_the_next_valence_band_eV": 0.02}, "structure": {"cell": {"a": 6.971, "b": 9.957, "c": 11, "alpha": 71.28, "beta": 76.82, "gamma": 78.05}, "sites": [["N", "2i", 0.0573, 0.3073, 0.2428], ["N", "2i", 0.2684, 0.2601, 0.0254], ["H", "2i", 0.1341, 0.6515, 0.1008], ["H", "2i", 0.1894, 0.8982, 0.9295], ["H", "2i", 0.1791, 0.5466, 0.5198], ["H", "2i", 0.2691, 0.8334, 0.8122], ["H", "2i", 0.2695, 0.0321, 0.4818], ["H", "2i", 0.2945, 0.6132, 0.9305], ["H", "2i", 0.3359, 0.3678, 0.4753], ["H", "2i", 0.3982, 0.1493, 0.3794], ["H", "2i", 0.4729, 0.6984, 0.28], ["La", "2i", 0.152, 0.0276, 0.2324], ["C", "2i", 0.0289, 0.427, 0.7072], ["C", "2i", 0.0495, 0.6776, 0.6444], ["C", "2i", 0.0847, 0.5575, 0.1749], ["C", "2i", 0.0854, 0.2809, 0.6821], ["C", "2i", 0.0931, 0.5485, 0.6142], ["C", "2i", 0.127, 0.422, 0.1539], ["C", "2i", 0.1274, 0.8101, 0.5506], ["C", "2i", 0.2448, 0.3948, 0.032], ["C", "2i", 0.3206, 0.5035, 0.9269], ["C", "2i", 0.3646, 0.2305, 0.9153], ["C", "2i", 0.3664, 0.0806, 0.9113], ["C", "2i", 0.4254, 0.471, 0.8139], ["C", "2i", 0.4503, 0.3312, 0.8072], ["C", "2i", 0.499, 0.4094, 0.2979], ["O", "2i", -0.0017, 0.8196, 0.2348], ["O", "2i", 0.1201, 0.9115, 0.5987], ["O", "2i", 0.1529, 0.845, 0.8781], ["O", "2i", 0.1927, 0.8108, 0.4352], ["O", "2i", 0.2117, 0.2689, 0.5833], ["O", "2i", 0.25, 0.0057, 1.0013], ["O", "2i", 0.3232, 0.0728, 0.39], ["O", "2i", 0.4042, 0.4472, 0.401], ["O", "2i", 0.4715, 0.7129, 0.7116], ["O", "2i", 0.4797, 0.0392, 0.8208]], "relaxed_in": "r²SCAN+rVV10", "starting_structure": "a measured one from the Crystallography Open Database"}, "ground_state": {"method": "r²SCAN+rVV10", "program": "dft", "energy_above_hull_meV_per_atom": 161, "magnetic_order": "none"}, "notes_on_the_results": {"notes": ["Holes, whose edge lies at the zone-boundary point k = (0.5, 0.5, 0.5): 5.54 mₑ at 18° from [101], 7.21 at 7° from [10−1] and 100 normal to the ac plane, with a harmonic mean of 9.12. Within the layers the mass runs from 7.17 mₑ at 2° from [10−1] to 39.9 at 12° from b, with a harmonic mean of 12.2. Their density-of-states mass, with all bands and valleys, is 6.42 mₑ. At the edge's own wavevector, the next band lies 0.18 eV lower. Among the states within 0.1 eV of the edge, that vertical distance falls to about 0.02 eV."], "on_the_method": {"known_error": "We have no test on bands as narrow as its electrons' and holes', whose masses depend strongly on the functional, and whose real carriers often hop as small polarons."}}, "run_times": {"this_property": ["r²SCAN+rVV10 single point with band energies, 4 runs (72 atoms, 18 k-points): from 21 s (bands at 46 k-points) to 1.7 min (bands at 320 k-points) on 16 vCPUs (AMD EPYC), summing to 4.5 min.", "BoltzTraP2, band interpolation and Boltzmann transport (72 atoms, 11 bands, 308 irreducible k-points): 5 s on 4 vCPUs (AMD EPYC).", "Together these used 73 vCPU-minutes."]}}